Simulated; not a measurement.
{"formula": "Ba3Zn2Sb4", "space_group": "C2/m", "property": "orbital make-up of the electronic states", "method": {"name": "r²SCAN+rVV10, with Löwdin's projections of the states", "program": "our DFT code", "known_error": "In our tests on 61 crystals, our DFT code and VASP agreed within 0.05 eV on a centre and 1 point on a share nine times in ten, but another choice of orbitals often changes a share by 10 to 60% of itself, and typically moves a centre by 0.1 eV, or by 0.3 for an early metal's d and 0.7 for a metal's p."}, "notes": ["Our DFT code projects the states on free atoms' orbitals, made orthogonal by Löwdin's method, and our own script averages over energy, so counts and shares are approximate.", "A shell's centre is the mean energy of the middle 80% of its filled states, over all its element's atoms, and its marks are the means around their 10% and 90% points. Its count includes its share of the bonds, so a formally empty shell has one too.", "In our tests against measurement (in arXiv:1505.05245 and arXiv:2007.11150), r²SCAN put the d states of Zn and Cd 1.6 to 3.2 eV too high.", "Energies are from the Fermi level, and states are counted down to −17 eV. A shell may have gaps between its marks, so its centre is a mean and needn't be a level. Weight in a distant band can pull a mark far out, and the centre too.", "Densities of states are of both spins, and are converged to about 5%, except beside narrow peaks and in dips. Those at the Fermi level are averaged over about 0.1 eV, so beside a steep edge they take in its tail.", "The rest of the states lies in shells that aren't named, such as most elements' outer s, or in no orbital, as between the atoms. Most metals' empty p shells aren't projected on, so their neighbours' counts and shares take in part of that weight.", "The empty d shell of Ba is projected on for the shares, and not for the counts.", "The d shell of Ba is wide enough to take in part of the neighbours' states, so its weight at the Fermi level can be too high.", "These states are calculated without spin–orbit coupling, which would split Ba 5p and Sb 5p."], "caution": "The crystal's structure or ground state is in some doubt; see the notes after the results.", "values": {"filled_shells": {"Ba 5p": {"electrons_per_atom": 6.0, "centre_eV": -13.97, "lower_mark_eV": -14.3, "upper_mark_eV": -13.6}, "Zn 3d": {"electrons_per_atom": 10.0, "centre_eV": -7.61, "lower_mark_eV": -7.8, "upper_mark_eV": -7.4}, "Sb 5s": {"electrons_per_atom": 1.8, "centre_eV": -9.22, "lower_mark_eV": -10.2, "upper_mark_eV": -5.8}, "Sb 5p": {"electrons_per_atom": 4.5, "centre_eV": -2.34, "lower_mark_eV": -5.0, "upper_mark_eV": -0.8}}, "states_at_the_fermi_level_per_eV_per_atom": 0.29, "mean_states_per_eV_per_atom_in_ranges_from_the_fermi_level": {"−1.5 to 0 eV": 0.43, "−0.3 to 0 eV": 0.32, "0 to 0.3 eV": 0.46, "0 to 1.5 eV": 0.35}, "shares_at_the_fermi_level_percent": {"Sb 5p": 61, "Ba 5d": 22, "Sb 5s": 5, "Zn 3d": 1, "the rest": 12}, "states_at_the_fermi_level_per_eV_per_atom_of_its_element": {"Ba 5d": 0.19, "Zn 3d": 0.007, "Sb 5s": 0.032, "Sb 5p": 0.4}}, "structure": {"cell": {"a": 13.456, "b": 4.691, "c": 9.933, "beta": 114.21}, "sites": [["Ba", "2a", 0, 0, 0], ["Ba", "4i", 0.3792, 0, 0.3139], ["Zn", "4i", 0.306, 0, 0.6519], ["Sb", "4i", 0.1082, 0, 0.3979], ["Sb", "4i", 0.2938, 0, 0.9209]], "relaxed_in": "r²SCAN+rVV10", "starting_structure": "a calculated one from the Alexandria database"}, "ground_state": {"method": "r²SCAN+rVV10", "program": "our DFT code", "energy_above_hull_meV_per_atom": 97, "magnetic_order": "antiferromagnetic"}, "notes_on_the_results": {"notes": ["Within 1.5 eV of the Fermi level the density of states, per eV and atom and averaged over about 0.1 eV, is highest (0.91) at −1.45 eV. It stays above half of that from −2.73 to −1.18 eV, which reaches beyond those 1.5 eV. Within 1.5 eV of the Fermi level it is lowest (0.13) at +0.75 eV.", "The remaining notes are on the crystal's structure and ground state.", "Another structure of this formula, one built by analogy with a form of Ba₃Cd₂Sb₄, in space group C2/m too but with its atoms arranged differently, lies 87 meV per atom below the crystal.", "Only some starts reach its moments, and DFT often gives such a metal moments that the real one lacks, so this one's may not be real."]}, "run_times": {"this_property": ["Our DFT code, r²SCAN+rVV10 single point with density of states, 2 runs (18 atoms, 192 k-points, 1,125-point k-mesh for the density of states, spin-polarised): 4.4 to 13 min each on 16 vCPUs.", "Of these, the runs added for the analysis of the shells (methods run: r²SCAN+rVV10) used 3.5 vCPU-hours.", "Of these, the runs added for the analysis of the Fermi level (methods run: r²SCAN+rVV10) used 70 vCPU-minutes.", "A calculation may also rest on runs that weren't added for it."]}}